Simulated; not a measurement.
{"formula": "YMgRhIr", "space_group": "F-43m", "property": "orbital make-up of the electronic states", "method": {"name": "r²SCAN, with Löwdin's projections of the states", "program": "our DFT code", "known_error": "In our tests on 61 crystals, our DFT code and VASP agreed within 0.05 eV on a centre and 1 point on a share nine times in ten, but another choice of orbitals often changes a share by 10 to 60% of itself, and typically moves a centre by 0.1 eV, or by 0.3 for an early metal's d and 0.7 for a metal's p."}, "notes": ["Our DFT code projects the states on free atoms' orbitals, made orthogonal by Löwdin's method, and our own script averages over energy, so counts and shares are approximate.", "A shell's centre is the mean energy of the middle 80% of its filled states, over all its element's atoms, and its marks are the means around their 10% and 90% points. Its count includes its share of the bonds, so a formally empty shell has one too.", "Energies are from the Fermi level, and states are counted down to −12 eV, or −17 for Y 4d. A shell may have gaps between its marks, so its centre is a mean and needn't be a level. Weight in a distant band can pull a mark far out, and the centre too.", "Densities of states are of both spins, and are converged to about 5%, except beside narrow peaks and in dips. Those at the Fermi level are averaged over about 0.1 eV, so beside a steep edge they take in its tail.", "The rest of the states lies in shells that aren't named, such as most elements' outer s, or in no orbital, as between the atoms. Most metals' empty p shells aren't projected on, so their neighbours' counts and shares take in part of that weight.", "The d shell of Y is wide enough to take in part of the neighbours' states, so its weight in the filled states and at the Fermi level can be too high.", "These states are calculated without spin–orbit coupling, which would split Ir 5d."], "values": {"filled_shells": {"Y 4d": {"electrons_per_atom": 2.3, "centre_eV": -2.67, "lower_mark_eV": -4.2, "upper_mark_eV": -0.8}, "Rh 4d": {"electrons_per_atom": 8.6, "centre_eV": -2.04, "lower_mark_eV": -3.5, "upper_mark_eV": -1.0}, "Ir 5d": {"electrons_per_atom": 8.3, "centre_eV": -2.13, "lower_mark_eV": -3.5, "upper_mark_eV": -1.0}}, "states_at_the_fermi_level_per_eV_per_atom": 0.46, "mean_states_per_eV_per_atom_in_ranges_from_the_fermi_level": {"−1.5 to 0 eV": 1.06, "−0.3 to 0 eV": 0.49, "0 to 0.3 eV": 0.42, "0 to 1.5 eV": 0.38}, "shares_at_the_fermi_level_percent": {"Rh 4d": 27, "Ir 5d": 25, "Y 4d": 19, "the rest": 30}, "states_at_the_fermi_level_per_eV_per_atom_of_its_element": {"Y 4d": 0.35, "Rh 4d": 0.49, "Ir 5d": 0.45}}, "structure": {"cell": {"a": 6.537}, "sites": [["Y", "4a", 0, 0, 0], ["Mg", "4b", 0.5, 0.5, 0.5], ["Rh", "4c", 0.25, 0.25, 0.25], ["Ir", "4d", 0.75, 0.75, 0.75]], "relaxed_in": "r²SCAN", "starting_structure": "a calculated one from the Alexandria database"}, "ground_state": {"method": "r²SCAN", "program": "our DFT code", "energy_above_hull_meV_per_atom": 77, "magnetic_order": "none"}, "notes_on_the_results": {"notes": ["Within 1.5 eV of the Fermi level the density of states, per eV and atom and averaged over about 0.1 eV, is highest (2.43) at the lower end of that range. Within 1.5 eV of the Fermi level it is lowest (0.19) at +0.75 eV."]}, "run_times": {"this_property": ["Our DFT code, r²SCAN single point with density of states (4 atoms, 10×10×10 k-mesh, 17×17×17 k-mesh for the density of states): 19 s on 4 vCPUs (AMD EPYC)."]}}